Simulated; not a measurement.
{"formula": "Sr2P2Se6", "space_group": "R-3", "property": "electric field gradients and quadrupole couplings", "method": {"name": "r²SCAN+rVV10", "program": "dft", "known_error": "In our tests on 74 crystals, 83 quadrupole couplings of various elements lay typically 10% from the measured ones, and within 25% four times in five, though small ones can be far off."}, "notes": ["The gradients are for atoms at rest. Vzz is the tensor's principal value of largest size. A coupling is the size of eQVzz/h, for the isotope's tabulated quadrupole moment Q (Stone, IAEA, INDC(NDS)-0833, 2021).", "The remaining notes are on the crystal's structure and ground state.", "The gap in r²SCAN+rVV10 is typically 20 to 30% too narrow, by our tests."], "structure": {"cell": {"a": 6.963, "c": 20.045}, "sites": [["Sr", "6c", 0, 0, 0.2091], ["P", "6c", 0, 0, 0.4446], ["Se", "18f", 0.0063, 0.4334, 0.7478]], "relaxed_in": "r²SCAN+rVV10", "starting_structure": "a guess, made by putting other elements into another crystal's structure, and relaxing or resizing it with learned potentials"}, "values": {"sites": {"Sr": {"Vzz_1e21_V_per_m2": 2.8, "asymmetry": 0.0, "Vzz_axis": "along c", "isotope": "87Sr", "quadrupole_coupling_size_MHz": 20.6, "highest_NQR_line_MHz": 3.44}, "P": {"Vzz_1e21_V_per_m2": -0.27, "asymmetry": 0.0}, "Se": {"Vzz_1e21_V_per_m2": 46.3, "asymmetry": 0.03}}}, "ground_state": {"method": "r²SCAN+rVV10", "program": "dft", "energy_above_hull_meV_per_atom": 88, "magnetic_order": "none"}, "notes_on_the_results": {"notes": ["The remaining notes are on the crystal's structure and ground state.", "The crystal lies 88 meV per atom above another structure of this formula, a measured one (COD 1536185) in space group P2_1/c."]}, "run_times": {"this_property": ["r²SCAN+rVV10 single point with electric field gradients (10 atoms, 162 k-points): 20 s on 4 vCPUs (AMD EPYC)."]}}